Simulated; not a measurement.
{"formula": "PdTiTeO6", "space_group": "P-31c", "property": "electric field gradients and quadrupole couplings", "method": {"name": "r²SCAN", "program": "dft", "known_error": "In our tests on 74 crystals, none a known magnet or with a U, 83 quadrupole couplings lay typically 10% from the measured ones, but small ones can be far off, and in four salts with nearly degenerate d orbitals Fe's Mössbauer splittings were mostly 1.6 to 3 times too large."}, "notes": ["The gradients are for atoms at rest. Vzz is the tensor's principal value of largest size. A coupling is the size of eQVzz/h, for the isotope's tabulated quadrupole moment Q (Stone, IAEA, INDC(NDS)-0833, 2021).", "Spin–orbit coupling is left out, which can move the gradients at and beside Te. In our tests it moved some heavy elements' by next to nothing, and Bi's in Bi₂Se₃ by over half.", "The gradients are those of the magnetic state, whose order, uneven filling of the orbitals or slight distortion can give a site a gradient or an asymmetry that the structure's symmetry forbids. Where it makes a site's atoms differ, the largest is given. An NQR line leaves out the hyperfine field of that order, which would split it.", "The remaining notes are on the crystal's structure and ground state.", "A non-collinear magnetic order, of which none was calculated, may be lower.", "r²SCAN can choose the wrong magnetic order, or give one to a crystal that really has none."], "caution": "The crystal's structure or ground state is in some doubt; see the notes after the results.", "structure": {"cell": {"a": 5.151, "c": 9.204}, "sites": [["Pd", "2b", 0, 0, 0], ["Ti", "2c", "1/3", "2/3", 0.25], ["Te", "2d", "2/3", "1/3", 0.25], ["O", "12i", 0.0053, 0.3672, 0.6363]], "relaxed_in": "r²SCAN", "starting_structure": "a calculated one from the Alexandria database"}, "values": {"sites": {"Pd": {"Vzz_1e21_V_per_m2": null}, "Ti": {"Vzz_1e21_V_per_m2": 3.08, "asymmetry": 0.0, "Vzz_axis": "along c", "isotope": "49Ti", "quadrupole_coupling_size_MHz": 18.4, "highest_NQR_line_MHz": 3.94}, "Te": {"Vzz_1e21_V_per_m2": 2.77, "asymmetry": 0.0}, "O": {"Vzz_1e21_V_per_m2": 9.67, "asymmetry": 0.74, "isotope": "17O", "quadrupole_coupling_size_MHz": 5.99, "highest_NQR_line_MHz": 1.65}}}, "ground_state": {"method": "r²SCAN", "program": "dft", "energy_above_hull_meV_per_atom": 58, "magnetic_order": "antiferromagnetic"}, "notes_on_the_results": {"notes": ["In 10²¹ V/m², Vzz comes out as −1.17 (asymmetry 0.00) at Pd. That isn't given as a value, since it's what is left of large parts that cancel, on which our codes have disagreed.", "The remaining notes are on the crystal's structure and ground state.", "Without a U, the gap in r²SCAN of a compound with moments on an open d shell can be several times too narrow."]}, "run_times": {"this_property": ["r²SCAN single point with electric field gradients (18 atoms, 196 k-points, spin-polarised): 14 s on 16 vCPUs (AMD EPYC)."]}}